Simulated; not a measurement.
{"formula": "VSe3", "space_group": "P2_1/m", "property": "effective masses", "method": {"name": "r²SCAN+rVV10 without spin–orbit coupling or phonons, as the bare bands' conductivity masses, averaged over each edge's carriers at 300 K", "program": "The DFT code and BoltzTraP2 26.3.1", "known_error": "We have no test on magnets, whose masses depend strongly on the functional."}, "notes": ["The layers lie in the ab plane.", "A carrier's mass is the harmonic mean over directions.", "The distance to the next band is the least at one k-point, among the states within 0.1 eV of the edge.", "The masses are averaged over magnetic domains.", "The moments are held in their order, which a real crystal may have lost at 300 K. Another order, even of nearly the same energy, can halve or double a heavy mass.", "The magnetic cell is 4 times as large as the crystal's primitive cell. That folds the bands, so the next band can be the same one, brought from another wavevector.", "The remaining notes are on the crystal's structure and ground state.", "A non-collinear magnetic order, of which none was calculated, may be lower.", "r²SCAN+rVV10 can choose the wrong magnetic order, or give one to a crystal that really has none."], "caution": "Some of these results are doubtful; see the notes after them.", "values": {"electron_mass_mₑ": 0.83, "electron_masses_by_direction_mₑ": {"at 2° from a": 0.37, "along b": 1.2, "at 2° from the normal to the ab plane": 18}, "electron_mass_within_layers_mₑ": 0.56, "electron_density_of_states_mass_mₑ": 2.2, "effective_density_of_conduction_states_at_300_K_per_cm3": 8.2e+19, "distance_to_the_next_conduction_band_of_its_spin_eV": 0.05, "hole_mass_mₑ": 1.7, "hole_masses_by_direction_mₑ": {"along b": 0.95, "at 3° from c": 1.7, "at 3° from the normal to the bc plane": 7.5}, "hole_mass_within_layers_mₑ": 1.7, "hole_density_of_states_mass_mₑ": 2.6, "effective_density_of_valence_states_at_300_K_per_cm3": 1.1e+20, "distance_to_the_next_valence_band_of_its_spin_eV": 0.07}, "structure": {"cell": {"a": 5.214, "b": 3.531, "c": 9.288, "beta": 97.74}, "sites": [["V", "2e", 0.2852, 0.25, 0.1535], ["Se", "2e", -0.1162, 0.25, 0.6722], ["Se", "2e", 0.4506, 0.25, 0.6851], ["Se", "2e", 0.7626, 0.25, 0.0445]], "relaxed_in": "r²SCAN+rVV10", "starting_structure": "a calculated one from the Alexandria database"}, "ground_state": {"method": "r²SCAN+rVV10", "program": "dft", "energy_above_hull_meV_per_atom": 50, "magnetic_order": "antiferromagnetic"}, "notes_on_the_results": {"notes": ["The gap of these bands, 0.26 eV, is well under HSE06's, 0.75, but HSE06 can overstate the gaps of such compounds, so either may be the nearer.", "The real crystal may be a metal, without these band edges.", "The remaining notes are on the crystal's structure and ground state.", "The crystal's relaxation moved far from the starting structure.", "In its magnetic order, a distortion shifts atoms by up to 0.03 Å, which is averaged out in the structure that is given.", "Calculated moments can open a gap as narrow as this crystal's in one that is really a metal, as r²SCAN's do in TaSe₂, though a real gap may also be wider."]}, "run_times": {"this_property": ["r²SCAN+rVV10 single point with band energies, 7 runs (32 atoms, 64 k-points, spin-polarised): from 39 s (bands at 2 k-points) to 6.9 min (bands at 320 k-points) on 16 vCPUs (AMD EPYC), summing to 28 min.", "BoltzTraP2, band interpolation and Boltzmann transport (32 atoms, 18 bands, 630 irreducible k-points): 29 s on 4 vCPUs (Intel Xeon).", "Together these used 7.5 vCPU-hours."]}}